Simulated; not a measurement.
{"series": "Cu in the voids of amorphous equal alloys of Ru", "what_changes": "the other metal", "about": "These values are gathered from the members' own records, and the series may have further members that aren't given here. A pair of members is compared in the methods that have both. The methods disagree on it if two put it in opposite orders, each by more than any stated margin, and it's otherwise too close to tell if one is within that margin. Signs are counted likewise. A percentage is null where the mean size is within the margin. Agreement between methods doesn't show that they're right.", "quantities": [{"quantity": "the mean solution energy of an extra atom that was put into a void, against its element, in eV", "methods_and_checks": ["Plane-wave PAW DFT, on paths that a learned potential proposed, in cells of 100 to 120 atoms that learned potentials quenched. The other methods are single points on them, and PBEsol's and RPBE's are scaled to their own volumes. This missed its check. In 16 scored cases in glasses of metals alone, the main method's mean barrier was on average 48% from the measured activation energy of diffusion (Hahn et al., 1987; Dörner and Mehrer, 1991; Sharma et al., 1994; Faupel et al., 2003; Rigoni et al., 2024), and too low in all, where our mark was 20%. So these single hops' barriers and rates shouldn't be taken for those of long-range diffusion. Changes between guests in one glass were off by a mean of 0.18 eV, or 65% of their measured size, and 8 of the 8 over 0.3 eV had the right sign. Ag's mean barrier in CuZr was 32% over a doubtful measurement that we had set aside beforehand. No solution energy was checked. Sites differ, so in nitrides and carbides a case's mean solution energy has a standard error of about 0.24 eV (34% of its typical size), and its mean barrier one of 0.23 eV (18%). In other hosts those are 0.16 eV (26%) and 0.18 eV (16%)."], "members": [{"member": "amorphous Ru₅₀Ti₅₀", "note": "In 1 of 6 places it took a host atom's site. Its record has doubts on 2 of 6 places.", "r²SCAN": 0.35, "PBEsol": 0.24, "RPBE": 0.33}, {"member": "amorphous Ru₅₀Zr₅₀", "note": "In 1 of 6 places it took a host atom's site.", "PBEsol": 0.05, "RPBE": 0.11}, {"member": "amorphous Ru₅₀Ta₅₀", "note": "In 1 of 6 places it took a host atom's site.", "r²SCAN": 0.39, "PBEsol": 0.35, "RPBE": 0.41}]}, {"quantity": "the mean barrier of the lowest single hop that was found from where it came to rest, in eV", "methods_and_checks": ["Plane-wave PAW DFT, on paths that a learned potential proposed, in cells of 100 to 120 atoms that learned potentials quenched. The other methods are single points on them, and PBEsol's and RPBE's are scaled to their own volumes. This missed its check. In 16 scored cases in glasses of metals alone, the main method's mean barrier was on average 48% from the measured activation energy of diffusion (Hahn et al., 1987; Dörner and Mehrer, 1991; Sharma et al., 1994; Faupel et al., 2003; Rigoni et al., 2024), and too low in all, where our mark was 20%. So these single hops' barriers and rates shouldn't be taken for those of long-range diffusion. Changes between guests in one glass were off by a mean of 0.18 eV, or 65% of their measured size, and 8 of the 8 over 0.3 eV had the right sign. Ag's mean barrier in CuZr was 32% over a doubtful measurement that we had set aside beforehand. No solution energy was checked. Sites differ, so in nitrides and carbides a case's mean solution energy has a standard error of about 0.24 eV (34% of its typical size), and its mean barrier one of 0.23 eV (18%). In other hosts those are 0.16 eV (26%) and 0.18 eV (16%)."], "members": [{"member": "amorphous Ru₅₀Ti₅₀", "note": "In 1 of 6 places it took a host atom's site. Its record has doubts on 2 of 6 places.", "r²SCAN": 0.91, "PBEsol": 0.97, "RPBE": 0.88}, {"member": "amorphous Ru₅₀Zr₅₀", "note": "In 1 of 6 places it took a host atom's site.", "r²SCAN": 0.64, "PBEsol": 0.66, "RPBE": 0.62}, {"member": "amorphous Ru₅₀Ta₅₀", "note": "In 1 of 6 places it took a host atom's site.", "r²SCAN": 1.16, "PBEsol": 1.15, "RPBE": 1.03}], "agreement": {"margin": 0.05, "all methods": {"on_each_member's_sign": {"agree": 3, "disagree": 0}, "on_each_pair's_order": {"agree": 3, "disagree": 0}}, "PBEsol against r²SCAN": {"on_each_member's_sign": {"agree": 3, "disagree": 0}, "on_each_pair's_order": {"agree": 3, "disagree": 0}, "mean_difference": 0.0233, "mean_absolute_difference_as_percent_of_the_mean_size": 3.3, "mean_absolute_difference_in_changes_between_members_as_percent_of_their_mean_size": 13.5}, "RPBE against r²SCAN": {"on_each_member's_sign": {"agree": 3, "disagree": 0}, "on_each_pair's_order": {"agree": 3, "disagree": 0}, "mean_difference": -0.06, "mean_absolute_difference_as_percent_of_the_mean_size": 6.6, "mean_absolute_difference_in_changes_between_members_as_percent_of_their_mean_size": 21.2}}}, {"quantity": "the mean energy at that hop's top, against the guest's element, in eV", "methods_and_checks": ["Plane-wave PAW DFT, on paths that a learned potential proposed, in cells of 100 to 120 atoms that learned potentials quenched. The other methods are single points on them, and PBEsol's and RPBE's are scaled to their own volumes. This missed its check. In 16 scored cases in glasses of metals alone, the main method's mean barrier was on average 48% from the measured activation energy of diffusion (Hahn et al., 1987; Dörner and Mehrer, 1991; Sharma et al., 1994; Faupel et al., 2003; Rigoni et al., 2024), and too low in all, where our mark was 20%. So these single hops' barriers and rates shouldn't be taken for those of long-range diffusion. Changes between guests in one glass were off by a mean of 0.18 eV, or 65% of their measured size, and 8 of the 8 over 0.3 eV had the right sign. Ag's mean barrier in CuZr was 32% over a doubtful measurement that we had set aside beforehand. No solution energy was checked. Sites differ, so in nitrides and carbides a case's mean solution energy has a standard error of about 0.24 eV (34% of its typical size), and its mean barrier one of 0.23 eV (18%). In other hosts those are 0.16 eV (26%) and 0.18 eV (16%)."], "members": [{"member": "amorphous Ru₅₀Ti₅₀", "note": "In 1 of 6 places it took a host atom's site. Its record has doubts on 2 of 6 places.", "r²SCAN": 1.26, "PBEsol": 1.21, "RPBE": 1.21}, {"member": "amorphous Ru₅₀Zr₅₀", "note": "In 1 of 6 places it took a host atom's site.", "r²SCAN": 0.81, "PBEsol": 0.71, "RPBE": 0.74}, {"member": "amorphous Ru₅₀Ta₅₀", "note": "In 1 of 6 places it took a host atom's site.", "r²SCAN": 1.55, "PBEsol": 1.5, "RPBE": 1.44}], "agreement": {"margin": 0.05, "all methods": {"on_each_member's_sign": {"agree": 3, "disagree": 0}, "on_each_pair's_order": {"agree": 3, "disagree": 0}}, "PBEsol against r²SCAN": {"on_each_member's_sign": {"agree": 3, "disagree": 0}, "on_each_pair's_order": {"agree": 3, "disagree": 0}, "mean_difference": -0.0667, "mean_absolute_difference_as_percent_of_the_mean_size": 5.5, "mean_absolute_difference_in_changes_between_members_as_percent_of_their_mean_size": 6.8}, "RPBE against r²SCAN": {"on_each_member's_sign": {"agree": 3, "disagree": 0}, "on_each_pair's_order": {"agree": 3, "disagree": 0}, "mean_difference": -0.0767, "mean_absolute_difference_as_percent_of_the_mean_size": 6.4, "mean_absolute_difference_in_changes_between_members_as_percent_of_their_mean_size": 8.1}}}]}